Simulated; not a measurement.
{"formula": "Y4ZrCu5", "space_group": "P4/mmm", "property": "optical response and colour of a metal", "method": {"name": "r²SCAN", "program": "dft", "known_error": "In our tests on 21 metals, its reflectance near 633 nm missed the measured one by 4 percentage points in the median, but by 19 to 28 in copper, TiN and AuAl₂, and in an earlier test by 38 in VN."}, "notes": ["The spectrum is that of independent particles, without local fields or spin–orbit coupling. The free electrons' damping isn't calculated, but taken as 0.1 eV. The transitions between bands are smeared by 0.1 eV, and their lifetimes, which would smooth peaks and dips, are left out.", "A reflectance is a flat surface's at normal incidence, and the colour is that of its mirror reflection in daylight. They and ε are means over polarisations. The film is free-standing and has that mean ε, and the sunlight is AM1.5G. The sphere is far smaller than the wavelength, and a value for a range is a mean over photon energy. The dip is the lowest clear local minimum from 390 to 750 nm, and its place is only rough.", "r²SCAN puts the filled d bands of Cu too high, so any transitions from them begin too low, in a true metal by some tenths of an eV. These are the figures of the magnetic order that is given, and can change much with that order. The plasma energy and colour can be far off if the moments are false.", "The lowest plasmon is taken as the first energy at which ε₁ rises through zero with an ε₂ under 2, or under 5 if that zero is sharp. The strongest peak of energy loss can lie far higher. Over 8 eV ε₁ often grazes zero, so the plasmon can be many eV wide, and another zero could have counted. Its energy hasn't been tested against measurement."], "caution": "The crystal's structure or ground state is in some doubt; see the notes after the results.", "values": {"unscreened_plasma_energy_of_free_electrons_eV": 4.2, "least_unscreened_plasma_energy_over_polarisations_eV": 3.16, "polarisation_of_plasmon_and_onset": "across c", "lowest_plasmon_eV": 12.32, "interband_onset_eV": null, "reflectance_percent": {"450 nm": 36, "550 nm": 40, "633 nm": 49, "650 nm": 51}, "permittivity_at_633_nm": {"ε1": -3.3, "ε2": 8.1}, "dip_in_reflectance": {"wavelength_nm": 410, "reflectance_percent": 32}, "interband_ε2": {"0.5 eV": 84, "0.75 eV": 53, "1 eV": 33, "1.25 eV": 17, "1.5 eV": 9.6, "2 eV": 7.6, "3 eV": 7.3, "5 eV": 8.7}, "plasmonic_quality_−ε1/ε2_at_633_nm": 0.41, "colour_CIELAB": {"L*": 70, "a*": 3, "b*": 6, "C*": 7}, "sunlight_absorbed_by_an_opaque_piece_percent": 40, "daylight_through_a_10_nm_film_percent": 46, "width_of_hyperbolic_range_eV": 0.0, "absorption_of_a_small_sphere_in_water_um2_per_um3": {"400 to 700 nm": 27, "700 to 1350 nm": 7.2}, "mean_interband_ε2_from_800_to_2500_nm": 35}, "structure": {"cell": {"a": 3.417, "c": 17.169}, "sites": [["Y", "2g", 0, 0, 0.1941], ["Y", "2g", 0, 0, 0.398], ["Zr", "1a", 0, 0, 0], ["Cu", "1d", 0.5, 0.5, 0.5], ["Cu", "2h", 0.5, 0.5, 0.0828], ["Cu", "2h", 0.5, 0.5, 0.2964]], "relaxed_in": "r²SCAN", "starting_structure": "a calculated one from the Alexandria database"}, "ground_state": {"method": "r²SCAN", "program": "dft", "energy_above_hull_meV_per_atom": 39, "magnetic_order": "ferromagnetic", "kind_of_order_is_decided_in_this_method": false}, "notes_on_the_results": {"notes": ["The free electrons' plasma energy is 4.20 eV (4.6 across c and 3.2 along c). The plasmon is given for light polarised across c, where the crystal conducts best. That polarisation's ε₁ first rises through zero at 2.68 eV, but with an ε₂ of 7.7 that is too damped to count as a plasmon. The lowest zero that is sharp, or has little loss, is the plasmon at 12.32 eV.", "Up to 8 eV, the mean ε₂ of the transitions between bands has a local peak of 11 at 4.3 eV. For light polarised across c, the ε₂ of the transitions between bands is already over 1 at 0.3 eV, the lowest energy that is looked at, so no onset is given. A clear window, in which it stays under 1 just above the plasmon, is looked for only where the plasmon lies under 5 eV.", "The absorption of a small sphere of it in water has no strong, clear peak between 0.5 and 5 eV, but rises to 60 μm² per μm³ by 5 eV. The sphere's plasmon needs ε₁ near −3.5 and a small ε₂.", "From 2.21 eV to 2.68 eV, ε₁ is negative for one polarisation and positive for another, and that is the widest of several such stretches. But to count as hyperbolic it has to be larger in size than ε₂ in both, and no such range is 0.05 eV wide. Within that stretch it comes nearest at 2.52 eV, where ε is −0.50 + 8.6i across c and 0.55 + 8.5i along c.", "The remaining notes are on the crystal's structure and ground state.", "The magnetic order is undecided, since the lowest states are too close to rank with confidence. DFT often gives a metal weak moments that the real one lacks, so this one's may not be real."]}, "run_times": {"this_property": ["r²SCAN single point with independent-particle optics (10 atoms, 400 k-points, 162 bands, k·p interpolation between the k-points, spin-polarised): 3.5 min on 4 vCPUs (AMD EPYC)."]}}